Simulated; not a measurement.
{"formula": "RbYPuCl6", "space_group": "P-31c", "property": "magnetic ground state among collinear orders", "method": {"name": "r²SCAN+U (U = 1 eV on Pu)", "program": "dft", "known_error": "Our tests don't give its error for the magnetic order of a compound of Np or Pu, and it can choose the wrong order, or give one to a crystal that really has none."}, "notes": ["The moments are spins alone, and a site's is that within a sphere whose radius is about 0.4 of its atom's shortest bond.", "The values with spin–orbit coupling rest on a further run, with no atom moved and the spins started along c. All the others leave it out. A small change in an actinide's spin doesn't show that the coupling matters little.", "The moments on plutonium are the spins alone, without the orbital moment, which opposes the spin and is usually as large or larger. The real moments on plutonium, and their order, may be quite different, or they may vanish. With five 5f electrons plutonium's real moment is about 1 μB at most, and with six it is zero, so a larger spin here doesn't mean a larger real moment.", "With spin–orbit coupling a gap in r²SCAN+U is usually too narrow, so it needn't be nearer the real one than the gap without."], "caution": "Some of these results are doubtful; see the notes after them.", "structure": {"cell": {"a": 7.27, "c": 13.801}, "sites": [["Rb", "2b", 0, 0, 0], ["Y", "2c", "1/3", "2/3", 0.25], ["Pu", "2d", "2/3", "1/3", 0.25], ["Cl", "12i", 0.0228, 0.3806, 0.1398]], "relaxed_in": "r²SCAN+U (U = 1 eV on Pu)", "starting_structure": "a calculated one from the Alexandria database"}, "values": {"magnetic_order": "ferromagnetic", "kind_of_order_is_decided_in_this_method": false, "net_moment_μB_per_formula_unit": 6.0, "magnetisation_T": 0.22, "site_moments_μB": {"Y": 0.03, "Pu": 5.46}, "with_spin_orbit": {"sizes_of_spin_moments_μB": {"Pu": 5.28}, "net_spin_moment_μB_per_formula_unit": 5.86}, "without_it_on_the_same_k_points": {"sizes_of_spin_moments_μB": {"Pu": 5.46}, "net_spin_moment_μB_per_formula_unit": 6.0}, "list_of_orders": [{"order": "parallel spins", "energy_meV_per_magnetic_atom": 0}, {"order": "spins opposed in none of the Pu–Pu pairs at 7.27 Å and half at 8.08 Å", "energy_meV_per_magnetic_atom": 0.0}, {"order": "spins opposed in none of the Pu–Pu pairs at 7.27 Å and all at 8.08 Å", "energy_meV_per_magnetic_atom": 0.1}, {"order": "spins opposed in 2/3 of the Pu–Pu pairs at 7.27 Å and 1/3 at 8.08 Å", "energy_meV_per_magnetic_atom": 0.4}]}, "ground_state": {"method": "r²SCAN+U", "program": "dft", "energy_above_hull_meV_per_atom": 17}, "notes_on_the_results": {"notes": ["By their coarse meshes of k-points, the list's energies can be several meV off.", "The lowest calculated mixture of competing phases rests on the fitted energy of Pu, with which that metal's compounds can be off by 1 eV for each of its atoms. Alloys and other metal-rich compounds of Pu are left out in r²SCAN+U, and one of them might lower the mixture.", "The magnetic order is undecided, since the lowest states are too close to rank with confidence. One of them has opposed spins and no net moment, and the values are for another. The spins lie 7.3 Å or more apart and hardly couple, so they would be paramagnetic at all but the lowest temperatures.", "This is the lowest state found from six collinear starts. The list's distances and energies, per Pu, are from rougher runs with fewer k-points, on the structure relaxed from parallel spins. The list leaves out further states, from +0.4 up.", "The electrons with a U may settle in several states, and this is the lowest that a search found in this cell."]}}